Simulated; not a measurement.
{"formula": "C12H8FeN10", "space_group": "C2/m", "property": "Seebeck coefficient against doping and temperature", "of": {"carriers": "holes"}, "method": {"name": "Boltzmann equation at a constant relaxation time, on r²SCAN's bands with spin–orbit coupling and without rVV10", "program": "The DFT code and BoltzTraP2 26.3.1", "known_error": "In our only tests with gaps over 1 eV in r²SCAN, on three oxides and TiCoSb, whose gaps reach 2.2 eV, it fell short of all 14 measured coefficients, typically by a third."}, "notes": ["BoltzTraP2 interpolated the bands from 175 k-points that symmetry leaves distinct, and misses further points near the edges by about 3 meV.", "Each mass is that of one parabolic band with as many holes and the same conductivity or Seebeck coefficient.", "While one sign of carrier conducts, the coefficient depends on how the relaxation time changes with energy, and not on its length. The second set of values has scattering in proportion to the density of states, which in doped crystals missed measurements by more, nearly always falling short, and sometimes had the wrong sign.", "The highest power factor is sought among the dopings of 10¹⁷ to 10²¹ per cm³ that give the coefficient the carriers' own sign, and leave the Fermi level within 0.5 eV of the gap.", "Doping only moves the Fermi level in the static crystal's bands, which is crude at 10²¹ per cm³. Phonon drag and polarons are left out, and whether the crystal can be so doped or so heated isn't calculated.", "The remaining notes are on the crystal's structure and ground state.", "The gap in r²SCAN+rVV10 is typically 20 to 30% too narrow, by our tests."], "caution": "Some of these results are doubtful; see the notes after them.", "structure": {"cell": {"a": 16.373, "b": 7.068, "c": 6.186, "beta": 106.56}, "sites": [["Fe", "2a", 0, 0, 0], ["C", "4i", 0.1249, 0, 0.7529], ["C", "4i", 0.2048, 0, 0.7173], ["C", "4i", 0.2586, 0, 0.1149], ["C", "4i", 0.2746, 0, 0.9059], ["C", "8j", 0.0541, 0.3427, 0.3058], ["N", "4i", 0.114, 0, 0.9596], ["N", "4i", 0.1809, 0, 0.1418], ["N", "4i", 0.4187, 0, 0.5894], ["N", "8j", 0.0336, 0.1967, 0.2207], ["H", "4i", 0.0673, 0, 0.6141], ["H", "4i", 0.2092, 0, 0.5454], ["H", "4i", 0.3101, 0, 0.2708], ["H", "4i", 0.3393, 0, 0.895]], "relaxed_in": "r²SCAN+rVV10", "starting_structure": "a measured one from the Crystallography Open Database"}, "values": {"net_doping_per_cm3": [1e+18, 1e+19, 1e+20, 1e+21], "seebeck_coefficient_microvolt_per_K": {"300 K": [680, 482, 284, 90], "600 K": [729, 530, 332, 129], "900 K": [751, 555, 356, 154]}, "seebeck_coefficient_with_scattering_by_density_of_states_microvolt_per_K": {"300 K": [670, 472, 276, 83], "600 K": [714, 515, 316, 108], "900 K": [733, 536, 336, 131]}, "seebeck_coefficient_by_axis_microvolt_per_K": {"best conducting": {"300 K": [684, 485, 287, 92], "600 K": [731, 532, 333, 130], "900 K": [754, 555, 357, 154]}, "second": {"300 K": [622, 423, 222, 13], "600 K": [668, 470, 271, 71], "900 K": [687, 508, 310, 115]}, "third": {"300 K": [665, 468, 279, 191], "600 K": [846, 648, 452, 261], "900 K": [601, 673, 478, 272]}}, "conductivity_over_relaxation_time_1e18_per_ohm_m_s": {"300 K": [0.014, 0.14, 1.4, 13], "600 K": [0.012, 0.12, 1.2, 11], "900 K": [0.0095, 0.094, 0.93, 8.2]}, "conductivity_over_relaxation_time_by_axis_1e18_per_ohm_m_s": {"best conducting": {"300 K": [0.04, 0.4, 4.0, 39], "600 K": [0.035, 0.35, 3.5, 31], "900 K": [0.028, 0.28, 2.7, 24]}, "second": {"300 K": [0.0021, 0.021, 0.2, 0.9], "600 K": [0.0011, 0.011, 0.1, 0.63], "900 K": [0.00067, 0.0066, 0.064, 0.45]}, "third": {"300 K": [4e-05, 0.00039, 0.0037, 0.034], "600 K": [5.5e-05, 0.00055, 0.0056, 0.07], "900 K": [8.9e-05, 0.00077, 0.0078, 0.088]}}, "undoped_seebeck_coefficient_microvolt_per_K": {"900 K": 611}, "undoped_seebeck_coefficient_with_scattering_by_density_of_states_microvolt_per_K": {"900 K": 733}, "undoped_seebeck_coefficient_by_axis_microvolt_per_K": {"best conducting": {"900 K": 948}, "second": {"900 K": -897}, "third": {"900 K": -571}}, "undoped_conductivity_over_relaxation_time_1e18_per_ohm_m_s": {"900 K": 0.00064}, "undoped_conductivity_over_relaxation_time_by_axis_1e18_per_ohm_m_s": {"best conducting": {"900 K": 0.0015}, "second": {"900 K": 0.00026}, "third": {"900 K": 0.00012}}, "undoped_carriers_of_each_sign_per_cm3": {"900 K": 5.5e+16}, "fermi_level_below_the_valence_band_top_eV": {"300 K": [-0.15, -0.09, -0.03, 0.07], "600 K": [-0.34, -0.22, -0.1, 0.04], "900 K": [-0.55, -0.38, -0.2, 0.01]}, "conductivity_mass_in_electron_masses": {"300 K": [2.0, 2.0, 2.0, 2.1], "600 K": [2.3, 2.3, 2.4, 2.7], "900 K": [3.0, 3.0, 3.0, 3.5]}, "seebeck_mass_in_electron_masses": {"300 K": [4.3, 4.2, 4.2, 3.2], "600 K": [3.1, 3.1, 3.0, 2.5], "900 K": [2.5, 2.5, 2.5, 2.1]}, "highest_power_factor_over_relaxation_time_1e10_W_per_m_K2_s": {"300 K": 15, "600 K": 21, "900 K": 21}, "doping_at_that_power_factor_per_cm3": {"300 K": 4e+20, "600 K": 5e+20, "900 K": 6e+20}, "seebeck_coefficient_at_that_power_factor_microvolt_per_K": {"300 K": 173, "600 K": 188, "900 K": 195}, "gap_of_these_bands_eV": 1.59}, "ground_state": {"method": "r²SCAN+rVV10", "program": "dft", "energy_above_hull_meV_per_atom": 322, "magnetic_order": "none"}, "notes_on_the_results": {"notes": ["The bands have a gap of 1.59 eV, against a gap of 1.59 eV without spin–orbit coupling.", "Within 0.3 eV of their top, the valence bands have maxima at the zone-boundary point k = (0, 0, 0.5) (one valley), at the zone-boundary point k = (0.5, 0.5, 0) (one valley, 0.14 eV lower) and at the zone-boundary point k = (1, 0, −0.5) (one valley, 0.25 eV lower). Here k is in the reciprocal axes of the conventional cell. Valleys with a barrier of under 15 meV between them count as one.", "The undoped values hang on the gap, and the coefficient above all on the assumption that electrons and holes have the same relaxation time. At 900 K they hold only for a perfect crystal, since a real one's defects can outnumber so few carriers. At 300 and 600 K the gap is too wide for the sums to give them.", "The values without an axis are for grains of all orientations side by side. In so low a symmetry the axes are the conductivity's principal ones, which are found anew at each doping and temperature. It can conduct under 5% as well along the second and along the third as it does at best, so the coefficient there is of little use.", "The remaining notes are on the crystal's structure and ground state.", "Its volume ends 12% smaller than in the measured structure from which it began. The calculation leaves out thermal and zero-point expansion.", "An atom of Fe has a shortest bond of 1.92 Å, against 2.15 in the starting structure. So it may have ended in a lower spin state than the real crystal's, and then the structure, moments and gap aren't the real one's."]}, "run_times": {"this_property": ["r²SCAN single point (31 atoms, 32 k-points): 13 s on 4 vCPUs (AMD EPYC).", "r²SCAN single point (31 atoms, 120 k-points): 10 s on 16 vCPUs (AMD EPYC).", "r²SCAN single point with band energies, 3 runs (31 atoms, 32 k-points): from 6 s (bands at 10 k-points) to 10 s (bands at 68 k-points) on 16 vCPUs (AMD EPYC), summing to 23 s.", "r²SCAN+SOC single point with band energies, 2 runs (31 atoms, 32 k-points): 22 s (bands at 37 k-points) and 75 s (bands at 178 k-points) on 16 vCPUs (AMD EPYC).", "BoltzTraP2, band interpolation and Boltzmann transport (31 atoms, 7 bands, 175 irreducible k-points): 4 s on 4 vCPUs (Intel Xeon).", "BoltzTraP2, band interpolation and search for valleys (31 atoms, 7 bands, 175 irreducible k-points): 2 s on 4 vCPUs (Intel Xeon).", "Together these used 36 vCPU-minutes."]}}